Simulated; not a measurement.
{"formula": "Bi2Ti2O7", "space_group": "C2/m", "property": "point defect", "of": {"defect": "interstitial Ti"}, "method": {"name": "r²SCAN supercell at one k-point, searched from several starting structures in PBEsol, corrected for its size, and set against HSE06's band edges", "program": "VASP 6.6.1, with our DFT code for the band edges and the permittivity, and pydefect 0.10.1 for the correction", "known_error": "This sort of defect wasn't checked systematically, but donors' levels deeper than 0.1 eV were 0.4 eV from measured ones on average, and anion vacancies' 0.6 eV; formation energies were 0.5 eV off for Schottky and Frenkel pairs, nearly all in halides, and a like calculation of neutral oxygen vacancies was 0.8 eV off."}, "notes": ["Charges from +4 to −4 were calculated, in a supercell of 66 atoms whose images lie 9.7 Å apart. There, at one mean-value k-point, away from Γ, VASP relaxed 24 defect structures with PBEsol, and then, with r²SCAN, the best at each charge that the defect held. A relaxation stops, often at its first step in the second functional, once it is predicted to gain under 4 meV more in the first or 8 meV in the second, and that gain is counted. One that runs out of steps may have up to 50 meV left. The size correction (after Kumagai and Oba) uses a static permittivity of 14 to 42 by axis.", "The band edges are HSE06's, by our DFT code, 3.9 eV apart. Aligned by the mean electrostatic potential, HSE06's valence-band top lies 0.40 eV below r²SCAN's, and its conduction-band bottom 0.36 eV above r²SCAN's, whose gap is 3.10 eV with the supercell's settings. These values leave out spin–orbit coupling, which narrows the ground state's gap by 0.32 eV. Unless it is said below, a deep level stays put while those edges move, so its depth changes by that edge's shift.", "Each charge's spin was chosen at a k-point that splits degenerate levels, and in PBEsol unless another came close there, so a higher one may be the true one. Only its likeliest places were calculated, so a lower one may have been missed. Only the nearest neighbours are listed, so longer bonds may be left out.", "The remaining notes are on the crystal's structure and ground state.", "With spin–orbit coupling a gap in r²SCAN is usually too narrow, so it needn't be nearer the real one than the gap without."], "caution": "Some of these results are doubtful; see the notes after them.", "values": {"stable_charges": null, "transition_levels": null, "formation_energy_with_fermi_level_at_valence_band_top_eV": null, "formation_energy_with_fermi_level_in_mid_gap_eV": null}, "structure": {"cell": {"a": 7.598, "b": 8.203, "c": 5.18, "beta": 96.2}, "sites": [["Bi", "4g", 0, 0.2845, 0], ["Ti", "4i", 0.2391, 0, 0.4594], ["O", "2c", 0, 0, 0.5], ["O", "4i", 0.3922, 0, 0.7719], ["O", "8j", 0.2254, 0.3279, 0.7408]], "relaxed_in": "r²SCAN", "starting_structure": "a calculated one from the Alexandria database"}, "ground_state": {"method": "r²SCAN", "program": "our DFT code", "energy_above_hull_meV_per_atom": 47, "magnetic_order": "none"}, "notes_on_the_results": {"notes": ["The defect's levels aren't settled, since at a charge of +4, +2, 0, −3 and −4 the whole cell rearranged. Started from the same rearrangement, the perfect supercell gains nothing that matters in PBEsol, so the rearrangement is the defect's own, and reaches too far for this cell.", "The study goes on without counting those runs of the defect, so none of the numbers below is settled. That leaves no calculated state at a charge of −3 and −4, though one there may be stable. It may lie far lower, so any formation energy below may be far too high, and any charge beyond those that were calculated is a guess. As the Fermi level rises through the gap, the defect's charge goes from +4 to +3, then −1, then −2. (+4/+3) lies 1.95 eV above the valence-band top and 1.91 eV below the conduction-band bottom. (+3/−1) lies 2.43 eV above the valence-band top and 1.42 eV below the conduction-band bottom. It takes more than one electron at once (negative U), and there the charge +2 lies 0.32 eV higher, +1 lies 0.88 eV higher and 0 lies 1.65 eV higher. (−1/−2) lies 3.63 eV above the valence-band top and 0.23 eV below the conduction-band bottom.", "At a charge of +4, it has 5 O at 1.83 to 2.00 Å, and 2 O atoms have moved 0.8 to 0.9 Å towards it. At a charge of +3, with one unpaired electron and 63% of the atoms' spin on one Ti, it has 5 O at 1.91 to 2.14 Å, and one O atom has moved 0.9 Å towards it. At a charge of −1, with one unpaired electron and 54% of the atoms' spin on one Ti, it has 5 O at 1.98 to 2.14 Å, and one Bi atom has moved 1.4 Å off its site. At a charge of −2, it has 5 O at 1.96 to 2.13 Å, and one Bi atom has moved 1.4 Å off its site.", "Formation energy, not settled: 4.10 eV with the Fermi level in mid-gap (−3.61 eV at the valence-band top and 3.97 eV at the conduction-band bottom), under the conditions of growth that favour the defect most, with a chemical potential, counted from the element at 0 K, of −5.52 eV for Ti, in equilibrium with elemental Bi, solid Bi₄Ti₃O₁₂ from the Materials Project and solid Bi₂Ti₄O₁₁ from the Materials Project. Under the conditions that favour it least, it costs 2.29 eV more. Where the energy is below zero, the defect would form until it had moved the Fermi level. These energies put the crystal 47 meV per atom above its competing phases of other formulas, so it is taken as level with them, which narrows the chemical potentials' range or fixes them.", "At a charge of +3 the defect can capture a hole from the valence-band top, which frees 1.95 eV. Its luminescence isn't settled, since its levels aren't, so these numbers are only for information. The atoms then move, by 26.1 amu^½ Å in mass-weighted distance, and give 0.70 eV to phonons, so the emission peaks at 1.25 eV. Of that relaxation, 0.30 eV is the correction for the cell's size, mostly for the ions' polarisation beyond it. The motion and its forces are only those within the cell. By the forces that set off that motion, the phonons' mean energy is 69 meV, and so the Huang–Rhys factor is 10. That makes the band 0.52 eV wide at half its height in the cold, and 0.55 eV at 300 K. The two states' parabolas cross 0.56 eV up, which is the classical barrier to capture without light. Any error in HSE06's gap passes into these energies.", "At a charge of +4, +2, 0, −2, −3 and −4 at least one starting structure didn't settle, or rearranged the whole cell, and is left out. Where Ti has a partly filled d or f shell, its levels are less sure, since r²SCAN misplaces such a shell. That near the conduction-band bottom, and at so high a charge, (−1/−2) may not lie in the gap at all, given the error of the correction for the cell's size.", "These further numbers aren't settled. States at a charge of +4, +2, 0, −3 and −4 aren't counted, since the whole cell rearranged. If they are counted, then by r²SCAN's own states, at +4, +3, +2, +1, 0, −1, −2, −3 and −4, (+4/+2) lies 1.65 eV below the conduction-band bottom, (+2/−1) lies 0.64 eV below the conduction-band bottom, (−1/−4) lies 0.36 eV below the conduction-band bottom, the uncounted state at a charge of 0 misses being stable by 0.50 eV and the uncounted state at a charge of −3 misses being stable by 0.18 eV. The formation energy in mid-gap is then 1.71 eV, under the conditions of growth that favour the defect most.", "The remaining notes are on the crystal's structure and ground state.", "Another structure of this formula, one from the Materials Project in space group Pna2_1, lies 29 meV per atom below the crystal.", "Without spin–orbit coupling, a wide gap in r²SCAN of an oxide of Bi is typically within about 10% of the measured edge of absorption."]}, "run_times": {"this_property": ["Our DFT code, r²SCAN single point (11 atoms, 54 k-points): 7 s on 4 vCPUs (AMD EPYC).", "Our DFT code, HSE06 single point with band energies (11 atoms, 36 k-points, bands at 4 k-points): 45 s on 16 vCPUs (AMD EPYC).", "Our DFT code, r²SCAN single point with band energies (11 atoms, 128 k-points, bands at 4 k-points): 8 s on 4 vCPUs (AMD EPYC).", "Our DFT code, r²SCAN DFPT Γ-point phonons, permittivity and Born charges with their ground state (11 atoms, 54 k-points, further k-points of its own for the field's response): 20 s on 16 vCPUs (AMD EPYC).", "pydefect, finite-size charge corrections, 34 runs: 2 to 5 s each on 4 vCPUs (AMD EPYC), summing to 90 s.", "Its runs, timed or not, include those on the perfect crystal, and any on an element, but not those behind its hull of competing phases."]}}